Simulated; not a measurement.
{"material": "amorphous Si₄₃Te₃₂S₂₅", "family": "selector and phase-change alloys", "design": {"base": "Si", "second": "S", "second_percent": 25, "third": "Te", "third_percent": 32, "fourth": null, "fourth_percent": 0}, "nominal_atomic_percent": {"S": 25.0, "Si": 43.0, "Te": 32.0}, "method": "One cell of this glass, which learned potentials quenched from the melt and DFT then relaxed. One cell's values scatter about the glass's. The melts were cooled under a load, which was chosen to bring six trial glasses near their measured densities. So fast a quench leaves more disorder than a real glass has, and the composition may really crystallise or unmix. VASP then calculated the cells in r²SCAN+rVV10 at one k-point, without spin. A cell counts as relaxed if no force is over 0.15 eV/Å. A learned potential proposes how the ions follow a strain or a field, and directions in which it slides are pinned. That can leave one cell's modulus a fifth too high. The moduli are Voigt's averages, an upper bound. Neighbours are counted within 0.4 Å of the sum of their covalent radii but not across four-membered rings, and their means are over the atoms. The mean bond length averages each kind of bond's median. The formation energy is from the elements' crystals and molecules, whose runs had their own cutoff and k-meshes, with no correction. The electrons' responses are plain r²SCAN's. The spectrum is of independent electrons on a finer mesh, with the empty bands raised by HSE06's shift. Tauc's line is fitted where α is 100,000 to 400,000 per cm. The index is at 1550 nm, from that spectrum alone. The index leaves out the defects' absorption, below the Tauc gap or under 0.25 eV in r²SCAN. A nearly gapless cell's index can be a fifth from the others'.", "check_against_measurements": {"summary": "Against measurements on chalcogenide films and glasses, this method's mean error, and its root-mean-square error in a change, were: density 3% low and 4% (32 cases, and 1 with no value); Young's modulus 14% low and 20% (32 cases); index 7% high and 11% (18 cases); dielectric constant κ 4% high and 24% (8 cases, and 2 with no value); Tauc gap 22% low and 29% (27 cases). Over amorphous materials of all sorts, they were 1% high and 2% for 50 bond lengths, and 1% high and 13% for 53 coordination numbers. Between like materials the Tauc gap did no better than predicting no change. There were too few cases to judge dielectric constant κ. No formation energy or thermal conductivity was compared.", "properties": {"density": {"bar": "met", "least_change_taken_as_resolved": "10%"}, "Young's modulus": {"bar": "missed, with an error in a change of 20%, against a bar of 13% and 44% for predicting no change", "least_change_taken_as_resolved": "22%"}, "refractive index": {"bar": "missed, with an error in a change of 11%, against a bar of 3.5% and 22% for predicting no change", "least_change_taken_as_resolved": "13%"}, "mean bond length": {"bar": "missed, with an error in a change of 2.7% among films, against a bar of 2% and 22% for predicting no change", "least_change_taken_as_resolved": "4%"}, "mean coordination number": {"bar": "missed, with an error in a change of 13% (15% among films), against a bar of 10% and 69% for predicting no change", "least_change_taken_as_resolved": "17%"}}, "failed": {"Tauc gap, between like materials": "an error in a change of 29%, against a bar of 9% and 24% for predicting no change"}}, "atoms_in_the_cell": {"S": 25, "Si": 43, "Te": 32}, "density_g_per_cm3": 3.369, "mean_coordination": 2.84, "mean_bond_length_angstrom": 2.362, "formation_energy_ev_per_atom": -0.176, "static_dielectric_constant": 9.807, "refractive_index": 2.645, "tauc_gap_ev": 1.406, "electronic_dielectric_constant": 7.124, "hse06_gap_between_levels_at_gamma_ev": 1.308, "failures": ["It gave no elastic constants. They came out unstable, which this method's noise can cause."], "structure_from_the_learned_potential": {"cubic_cell_side_angstrom": 14.384, "positions_angstrom": {"S": [[10.343, 1.752, 12.933], [11.527, 2.8, 3.762], [5.218, 10.444, 9.888], [1.069, 12.886, 1.447], [8.276, 1.876, 4.913], [3.61, 11.539, 7.147], [8.727, 3.25, 1.726], [3.022, 12.566, 12.886], [12.321, 7.94, 12.168], [3.802, 13.917, 9.845], [9.386, 5.214, 4.536], [10.927, 11.147, 5.526], [8.771, 6.941, 12.171], [8.797, 10.576, 2.829], [6.28, 4.588, 3.972], [1.326, 7.922, 11.324], [1.193, 11.756, 9.689], [3.447, 0.922, 0.327], [1.572, 0.003, 7.358], [11.398, 4.819, 13.74], [6.789, 1.658, 13.549], [11.228, 7.649, 5.121], [11.805, 0.114, 1.36], [0.872, 11.425, 4.804], [5.245, 0.889, 6.959]], "Si": [[7.215, 9.825, 10.38], [11.299, 4.543, 10.249], [10.45, 1.209, 8.988], [7.091, 7.532, 10.947], [10.301, 13.915, 2.795], [3.44, 0.377, 12.62], [0.461, 6.18, 10.458], [3.021, 13.25, 0.627], [0.768, 8.121, 3.336], [10.299, 1.2, 4.545], [8.111, 4.96, 12.809], [2.555, 12.85, 8.486], [2.127, 8.662, 1.526], [8.507, 9.81, 8.455], [5.542, 1.274, 11.833], [7.686, 4.876, 0.747], [8.182, 3.634, 3.751], [12.821, 1.562, 2.536], [5.521, 11.686, 8.144], [10.634, 11.604, 3.432], [8.004, 11.254, 12.097], [10.507, 7.04, 7.073], [8.602, 11.422, 0.877], [8.576, 13.749, 1.166], [12.537, 6.629, 10.439], [1.164, 13.165, 3.596], [8.281, 7.732, 7.376], [10.102, 3.8, 12.256], [11.889, 8.049, 8.658], [7.001, 0.418, 10.197], [5.728, 4.841, 12.611], [13.897, 10.012, 3.859], [13.5, 4.391, 13.884], [0.933, 12.842, 11.552], [5.538, 13.931, 8.621], [14.325, 7.997, 12.968], [0.064, 6.368, 0.267], [3.2, 0.857, 6.23], [7.625, 6.308, 3.95], [8.607, 0.528, 13.379], [8.442, 13.493, 11.485], [12.332, 9.471, 5.501], [4.864, 12.047, 1.517]], "Te": [[1.986, 5.826, 8.509], [0.131, 2.66, 1.074], [3.477, 13.983, 4.046], [13.842, 9.087, 7.467], [0.811, 10.042, 14.159], [12.513, 10.858, 1.94], [4.597, 3.423, 10.865], [13.243, 6.7, 2.44], [6.99, 8.299, 5.283], [6.865, 6.221, 8.808], [2.569, 6.362, 0.557], [10.027, 10.478, 13.407], [1.224, 0.937, 11.523], [7.691, 11.586, 6.872], [10.703, 10.032, 9.642], [8.047, 7.188, 1.643], [10.943, 0.09, 6.743], [4.07, 9.887, 2.776], [0.707, 4.134, 11.912], [2.696, 3.232, 5.486], [0.633, 3.805, 7.164], [2.498, 7.466, 4.91], [8.256, 2.45, 9.339], [13.261, 12.108, 12.488], [5.241, 4.271, 0.638], [12.579, 2.369, 9.897], [4.94, 7.193, 12.179], [10.643, 13.437, 10.293], [6.428, 13.868, 2.488], [10.757, 4.591, 7.707], [13.917, 0.45, 4.483], [6.363, 10.742, 14.148]]}}, "structure_relaxed_by_dft": {"cubic_cell_side_angstrom": 14.427, "positions_angstrom": {"S": [[10.314, 1.784, 13.033], [11.603, 2.749, 3.839], [5.267, 10.515, 9.879], [1.234, 12.825, 1.481], [8.305, 1.935, 4.918], [3.603, 11.608, 7.183], [8.822, 3.286, 1.707], [3.325, 12.587, 13.096], [12.408, 8.033, 12.132], [3.743, 13.873, 9.933], [9.484, 5.248, 4.501], [11.069, 11.237, 5.522], [8.829, 6.987, 12.16], [8.989, 10.544, 2.823], [6.37, 4.669, 3.948], [1.359, 7.765, 11.336], [1.017, 11.841, 9.52], [3.54, 0.905, 0.465], [1.561, 0.095, 7.403], [11.415, 4.871, 13.72], [6.76, 1.684, 13.665], [11.237, 7.714, 5.122], [11.792, 0.189, 1.344], [0.949, 11.402, 4.841], [5.152, 1.076, 7.144]], "Si": [[7.257, 9.901, 10.399], [11.287, 4.583, 10.264], [10.398, 1.234, 8.994], [7.125, 7.609, 10.984], [10.329, 13.957, 2.783], [3.501, 0.3, 12.824], [0.395, 6.085, 10.452], [3.227, 13.236, 0.746], [0.769, 8.152, 3.267], [10.293, 1.183, 4.547], [8.148, 5.033, 12.833], [2.516, 12.933, 8.478], [2.134, 8.625, 1.466], [8.528, 9.868, 8.467], [5.499, 1.31, 11.941], [7.811, 4.932, 0.74], [8.254, 3.683, 3.73], [12.87, 1.536, 2.563], [5.523, 11.8, 8.168], [10.751, 11.676, 3.43], [7.988, 11.31, 12.154], [10.526, 7.105, 7.077], [8.666, 11.425, 0.905], [8.6, 13.756, 1.173], [12.542, 6.654, 10.452], [1.236, 13.123, 3.602], [8.306, 7.787, 7.39], [10.096, 3.805, 12.276], [11.911, 8.073, 8.671], [6.933, 0.453, 10.293], [5.767, 4.908, 12.694], [13.995, 10.041, 3.857], [13.492, 4.388, 13.907], [0.642, 12.873, 11.358], [5.465, 14.039, 8.698], [14.404, 7.956, 12.971], [0.008, 6.36, 0.255], [3.181, 0.899, 6.264], [7.741, 6.362, 3.928], [8.567, 0.55, 13.449], [8.381, 13.55, 11.557], [12.396, 9.502, 5.483], [4.974, 11.973, 1.716]], "Te": [[1.821, 5.808, 8.417], [0.1, 2.698, 1.114], [3.54, 13.962, 4.148], [13.893, 8.997, 7.439], [0.987, 10.011, 14.069], [12.683, 11.005, 1.954], [4.565, 3.483, 11.008], [13.252, 6.747, 2.436], [7.066, 8.349, 5.268], [6.88, 6.297, 8.835], [2.493, 6.236, 0.63], [10.033, 10.494, 13.424], [1.236, 0.828, 11.757], [7.658, 11.622, 6.856], [10.754, 10.088, 9.62], [8.222, 7.238, 1.623], [10.808, 0.03, 6.763], [4.079, 9.668, 2.899], [0.575, 4.021, 11.902], [2.611, 3.2, 5.338], [0.468, 3.973, 6.815], [2.554, 7.52, 4.843], [8.21, 2.469, 9.413], [13.171, 12.077, 12.458], [5.345, 4.434, 0.713], [12.54, 2.381, 9.892], [4.987, 7.265, 12.241], [10.566, 13.526, 10.357], [6.58, 13.777, 2.678], [10.856, 4.656, 7.709], [13.962, 0.332, 4.455], [6.402, 10.774, 14.284]]}}, "run_times": ["melt and quench on a learned NEP in LAMMPS, and an anneal on PET-MAD-S 1.6, 6 runs (100 atoms): 1,128 to 1,190 s each on 4 vCPUs (AMD EPYC).", "r²SCAN+rVV10 relaxation in VASP, 6 runs (100 atoms): 610 to 2,822 s each on 16 vCPUs (AMD EPYC, Intel Xeon).", "r²SCAN response to a field in VASP, 4 runs (100 atoms): 1,530 to 2,798 s each on 16 vCPUs (AMD EPYC, Intel Xeon).", "r²SCAN+rVV10 force constants in VASP, 4 runs (100 atoms): 706 to 1,158 s each on 16 vCPUs (AMD EPYC, Intel Xeon).", "r²SCAN+rVV10 elastic constants in VASP, with no result: 1,717 s on 16 vCPUs (AMD EPYC).", "HSE06 levels in VASP, 4 runs (100 atoms): 115 to 168 s each on 16 vCPUs (AMD EPYC).", "r²SCAN optical spectrum in VASP, 4 runs (100 atoms): 354 to 994 s each on 16 vCPUs (AMD EPYC, Intel Xeon).", "r²SCAN+rVV10 elastic constants in VASP, 5 runs (100 atoms): 1,008 to 4,861 s each on 16 vCPUs (AMD EPYC, Intel Xeon)."]}